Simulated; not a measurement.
{"formula": "V2MnNi9", "space_group": "P4/mmm", "property": "relaxed structure and formation energy", "method": {"name": "r²SCAN", "program": "dft", "known_error": "On magnetic metals in our tests, it missed measured formation enthalpies by 0.08 eV per atom and volumes by 2% on average. Its competing phases and elements may have used any of our builds. Put on one zero, their energies agreed within 0.13 meV per atom in nine of ten, but about one magnetic run in fifty ended in another state."}, "notes": ["A learned potential took the relaxation's first steps, and DFT finished it. No distortion of lower symmetry was looked for, except any that an order of spins or orbitals brings, so the crystal may be unstable against one.", "The hull is built from a list of measured and predicted phases of these elements, in the same method. Most of those were relaxed by a learned potential and then loosely by DFT, which in a few left the potential's cell as it was.", "In our tests the cohesive energies of 22 transition metals missed by 0.4 eV per atom on average, and a compound carries its elements' errors in proportion.", "The states at the Fermi level are averaged over about 0.1 eV.", "A label such as Ni1 counts that element's sites, in the structure's order.", "The formation energy is relative to bcc V, antiferromagnetic δ-Mn (lower in r²SCAN than its usual form) and ferromagnetic fcc Ni.", "Our list of phases has no other structure of this formula, so none was compared.", "r²SCAN can give a metal moments that are too large, or that the real one lacks, and can choose the wrong order."], "caution": "Some of these results are doubtful; see the notes after them.", "structure": {"cell": {"a": 3.527, "c": 10.597}, "sites": [["V", "2g", 0, 0, 0.3293], ["Mn", "1a", 0, 0, 0], ["Ni", "1c", 0.5, 0.5, 0], ["Ni", "2e", 0, 0.5, 0.5], ["Ni", "2h", 0.5, 0.5, 0.3376], ["Ni", "4i", 0, 0.5, 0.1734]], "relaxed_in": "r²SCAN", "before_relaxation": {"source": "a calculated one from the Alexandria database", "space_group": "P4/mmm", "cell": {"a": 3.562, "c": 10.707}, "sites": [["V", "2g", 0, 0, 0.3292], ["Mn", "1a", 0, 0, 0], ["Ni", "1c", 0.5, 0.5, 0], ["Ni", "2e", 0, 0.5, 0.5], ["Ni", "2h", 0.5, 0.5, 0.3367], ["Ni", "4i", 0, 0.5, 0.1722]]}}, "values": {"formation_energy_eV_per_atom": -0.195, "energy_above_hull_meV_per_atom": 21, "cohesive_energy_eV_per_atom": 4.73, "band_gap_eV": 0.0, "states_at_fermi_level_per_eV_per_atom": 0.36, "unenhanced_sommerfeld_coefficient_mJ_per_K2_per_mol_of_atoms": 0.85, "density_g_per_cm3": 8.63, "volume_Å3_per_atom": 10.99, "magnetic_order": "ferromagnetic", "kind_of_order_is_decided_in_this_method": false, "net_moment_μB_per_formula_unit": 5.25, "dimensions_of_bonding": 3, "is_polar": false, "nearest_neighbours_Å": {"V–Ni": 2.42, "Ni–Ni": 2.46, "Mn–Ni": 2.49}, "neighbours": {"V": "12 Ni (4 at 2.42, 4 at 2.50 and 4 at 2.53 Å) [cuboctahedron]", "Mn": "12 Ni (4 at 2.49 and 8 at 2.55 Å) [cuboctahedron]", "Ni1": "4 Mn at 2.49 Å and 8 Ni at 2.55 Å [cuboctahedron]", "Ni2": "8 Ni (4 at 2.46 and 4 at 2.49 Å) and 4 V at 2.53 Å [cuboctahedron]", "Ni3": "8 Ni (4 at 2.46 and 4 at 2.48 Å) and 4 V at 2.50 Å [cuboctahedron]", "Ni4": "2 V at 2.42 Å, 8 Ni (2 at 2.48, 4 at 2.49 and 2 at 2.55 Å) and 2 Mn at 2.55 Å [cuboctahedron]"}, "shortest_distances_of_other_pairs_Å": {"V–Mn": 3.49, "V–V": 3.53, "Mn–Mn": 3.53}, "lowest_mixture_of_other_formulas": [{"formula": "VNi3", "space_group": "I4/mmm", "share_of_atoms": 0.667, "formation_energy_eV_per_atom": -0.223, "structure_is_from": "the Materials Project"}, {"formula": "MnNi3", "space_group": "Pm-3m", "share_of_atoms": 0.333, "formation_energy_eV_per_atom": -0.203, "structure_is_from": "the Materials Project"}], "energy_above_that_mixture_meV_per_atom": 21}, "notes_on_the_results": {"notes": ["The relaxed crystal is itself among the listed phases, one from Alexandria.", "The magnetic order is undecided, since the lowest states are too close to rank with confidence."]}, "run_times": {"relaxation_and_ground_state": ["The learned potential PET-OMat, first guess at the structure, which DFT may not use (12 atoms): 8 s on 4 vCPUs (AMD EPYC).", "r²SCAN single point, 6 runs (12 atoms, spin-polarised): from 19 s (100 k-points) to 36 s (512 k-points, light settings) on 4 vCPUs (AMD EPYC), summing to 2.4 min.", "r²SCAN single point, 10 runs (spin-polarised): from 13 s (12 atoms, 726 k-points) to 2.1 min (48 atoms, 128 k-points, light settings) on 16 vCPUs (AMD EPYC), summing to 5.8 min.", "r²SCAN relaxation (12 atoms, 288 k-points, spin-polarised, 5 steps): 19 s on 16 vCPUs (AMD EPYC).", "r²SCAN single point with band energies (12 atoms, 784 k-points, bands at 164 k-points, spin-polarised): 25 s on 16 vCPUs (AMD EPYC).", "Together these used 1.9 vCPU-hours."]}}